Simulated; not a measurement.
{"formula": "AuCl", "space_group": "I4_1/amd", "property": "point defect", "of": {"defect": "interstitial Au"}, "method": {"name": "r²SCAN+rVV10 supercell at one k-point, searched from several starting structures in PBEsol, corrected for its size, and set against HSE06's band edges", "program": "VASP 6.6.1, with our DFT code for the band edges and the permittivity, and pydefect 0.10.1 for the correction"}, "notes": ["Charges from +3 to −3 were calculated, in a supercell of 48 atoms whose images lie 10.9 Å apart. There, at one mean-value k-point, away from Γ, VASP relaxed 19 defect structures with PBEsol, and then, with r²SCAN+rVV10, the best at each charge that the defect held. A relaxation stops, often at its first step in the second functional, once it is predicted to gain under 4 meV more in the first or 8 meV in the second, and that gain is counted. One that runs out of steps may have up to 50 meV left. The size correction (after Kumagai and Oba) uses a static permittivity of 5.6 to 5.7 by axis.", "The band edges are HSE06's, by our DFT code, 2.1 eV apart. Aligned by the mean electrostatic potential, HSE06's valence-band top lies 0.41 eV below r²SCAN+rVV10's, and its conduction-band bottom 0.01 eV below r²SCAN+rVV10's, whose gap is 1.75 eV with the supercell's settings. These values leave out spin–orbit coupling, which narrows the ground state's gap by 0.36 eV. Unless it is said below, a deep level stays put while those edges move, so its depth changes by that edge's shift.", "Each charge's spin was chosen at a k-point that splits degenerate levels, and in PBEsol unless another came close there, so a higher one may be the true one. Only the nearest neighbours are listed, so longer bonds may be left out.", "The remaining notes are on the crystal's structure and ground state.", "In our tests on compounds of Rh, Ir, Pd, Pt or Au with oxygen or a halogen, the gap in r²SCAN+rVV10 was typically 30 to 50% narrower than HSE06's, which may itself be too wide.", "With spin–orbit coupling a gap in r²SCAN+rVV10 is usually too narrow, so it needn't be nearer the real one than the gap without."], "caution": "Some of these results are doubtful; see the notes after them.", "values": {"stable_charges": null, "transition_levels": null, "formation_energy_with_fermi_level_at_valence_band_top_eV": null, "formation_energy_with_fermi_level_in_mid_gap_eV": null}, "structure": {"origin_choice": 2, "cell": {"a": 6.723, "c": 8.588}, "sites": [["Au", "8c", 0, 0, 0], ["Cl", "8e", 0, 0.25, 0.1844]], "relaxed_in": "r²SCAN+rVV10", "starting_structure": "a calculated one from the Materials Project"}, "ground_state": {"method": "r²SCAN+rVV10", "program": "our DFT code", "energy_above_hull_meV_per_atom": 9, "magnetic_order": "none"}, "notes_on_the_results": {"notes": ["The defect's levels aren't settled, since at a charge of +3, −1, −2 and −3 the whole cell rearranged. Started from the same rearrangement, the perfect supercell gains nothing that matters in PBEsol, so the rearrangement is the defect's own, and reaches too far for this cell.", "The study goes on without counting those runs of the defect, so none of the numbers below is settled. That leaves no calculated state at a charge of +3, −2 and −3, though one there may be stable. It may lie far lower, so any formation energy below may be far too high, and any charge beyond those that were calculated is a guess. As the Fermi level rises through the gap, the defect's charge goes from +1 to 0, then −1. (+1/0) lies 1.02 eV above the valence-band top and 1.13 eV below the conduction-band bottom. (0/−1) lies 1.90 eV above the valence-band top and 0.25 eV below the conduction-band bottom.", "At a charge of +1, it has 1 Cl at 2.42 Å and 4 Au at 2.66 to 2.69 Å, and one Au atom has moved 1.3 Å away from it. At a charge of 0, with one unpaired electron and 75% of the atoms' spin on four Au and two Cl, it has 1 Cl at 2.52 Å and 4 Au at 2.57 to 2.82 Å, and one Au atom has moved 1.3 Å away from it. At a charge of −1, it has 4 Au at 2.53 to 2.85 Å and 1 Cl at 3.09 Å, and one Au atom has moved 1.1 Å away from it.", "Formation energy, not settled: 2.47 eV with the Fermi level in mid-gap (1.45 eV at the valence-band top and 2.21 eV at the conduction-band bottom), with a chemical potential, counted from the element at 0 K, of 0.00 eV for Au, in equilibrium with elemental Au and solid AuCl₂ from the Materials Project. By these energies the crystal can't form from Cl₂ at 1000 K and 1 bar (−1.20 eV for Cl), so, of the growths that its competing phases allow, the one that needs the least of that gas is taken, whether or not it is the best. These energies put the crystal 9 meV per atom above its competing phases of other formulas, which is within the functional's error, so it is taken as level with them, which narrows the chemical potentials' range or fixes them.", "At a charge of +1 the defect can capture an electron from the conduction-band bottom, which frees 1.13 eV. Its luminescence isn't settled, since its levels aren't, so these numbers are only for information. The atoms then move, by 32.2 amu^½ Å in mass-weighted distance, and give 0.50 eV to phonons, so the emission peaks at 0.63 eV. Of that relaxation, 0.02 eV is the correction for the cell's size, mostly for the ions' polarisation beyond it. The motion and its forces are only those within the cell. By the forces that set off that motion, the phonons' mean energy is 14 meV, and so the Huang–Rhys factor is 35. That makes the band 0.20 eV wide at half its height in the cold, and 0.38 eV at 300 K. The two states' parabolas cross 0.20 eV up, which is the classical barrier to capture without light. Any error in HSE06's gap passes into these energies.", "At a charge of +3, −1, −2 and −3 at least one starting structure didn't settle, or rearranged the whole cell, and is left out. Where Au has a partly filled d or f shell, its levels are less sure, since r²SCAN misplaces such a shell.", "These further numbers aren't settled. States at a charge of −1, −2 and −3 aren't counted, since the whole cell rearranged. If they are counted, then by r²SCAN+rVV10's own states, at +1, 0, −1, −2 and −3, (+1/−1) lies 0.94 eV above the valence-band top, (−1/−3) lies 0.73 eV below the conduction-band bottom and the uncounted state at a charge of −2 misses being stable by 0.53 eV. The formation energy in mid-gap is then 2.27 eV, under the conditions of growth that favour the defect most."], "on_the_method": {"known_error": "This sort of defect wasn't checked systematically, but donors' levels deeper than 0.1 eV were 0.4 eV from measured ones on average, and anion vacancies' 0.6 eV; formation energies were 0.5 eV off for Schottky and Frenkel pairs, nearly all in halides, and a like calculation of neutral oxygen vacancies was 0.8 eV off."}}, "run_times": {"this_property": ["Our DFT code, r²SCAN single point, 2 runs (8 atoms): 6 s (75 k-points) and 8 s (192 k-points) on 4 vCPUs (AMD EPYC).", "Our DFT code, r²SCAN single point with band energies, 2 runs (8 atoms, 75 k-points): 6 s (bands at 3 k-points) and 9 s (bands at 59 k-points) on 4 vCPUs (AMD EPYC).", "Our DFT code, HSE06 single point with band energies (8 atoms, 75 k-points, bands at 1 k-point): 33 s on 16 vCPUs (AMD EPYC).", "Our DFT code, r²SCAN single point with band energies (8 atoms, 5×5×5 k-mesh, bands at 4 k-points): 6 s on 4 vCPUs (AMD EPYC).", "Our DFT code, r²SCAN DFPT Γ-point phonons, permittivity and Born charges with their ground state (8 atoms, 72 k-points, 6×6×6 k-mesh for the density and further k-points of its own for the field's response): 42 s on 16 vCPUs (AMD EPYC).", "pydefect, finite-size charge corrections, 25 runs: 2 to 3 s each on 4 vCPUs, summing to 54 s.", "Its runs, timed or not, include those on the perfect crystal, and any on an element, but not those behind its hull of competing phases."]}}